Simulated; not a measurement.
{"formula": "Ca3Al2N4", "space_group": "C2/c", "property": "surface energy and band edges", "of": {"face": "(1 0 1)", "termination": "Al, with N at 0.12 Å beneath it as cut"}, "method": {"name": "r²SCAN on a slab, with HSE06 for the band edges that are marked so", "program": "dft", "known_error": "In our tests on ten faces, ionisation energies were on average 0.4 eV off in HSE06 and 0.8 in r²SCAN, and up to 1.1 and 1.7 too low (MgO), and seven faces' affinities 0.3 and 0.4 eV off on average, and up to 0.9 and 1.2; the surface energy is untested."}, "notes": ["The band edges are the crystal's own, and leave out the face's states in the gap.", "The cut breaks 16.1 Ca–N (2.47 to 2.92 Å) and 4.0 Al–N (1.89 Å) bonds per nm², for the two new faces together.", "The slab is bare and stoichiometric. A learned potential (PET-OMat) chose its cut and starting positions, from which r²SCAN relaxed it, with its middle held. A reconstruction may have been missed.", "The remaining notes are on the crystal's structure and ground state.", "The gap in r²SCAN is typically 20 to 30% too narrow, by our tests."], "caution": "Some of these results are doubtful; see the notes after them.", "structure": {"cell": {"a": 10.553, "b": 8.23, "c": 5.495, "beta": 92.14}, "sites": [["Ca", "4e", 0, 0.1014, 0.25], ["Ca", "8f", 0.1157, 0.362, 0.546], ["Al", "8f", 0.2047, 0.1187, 0.912], ["N", "8f", 0.1221, 0.319, 0.0194], ["N", "8f", 0.1632, 0.0734, 0.5817]], "relaxed_in": "r²SCAN", "starting_structure": "a measured one from the Crystallography Open Database", "slab": {"atoms": 144, "thickness_A": 19.2, "surface_cell": {"a": 8.23, "b": 12.08, "gamma": 90.0}}}, "values": {"surface_energy_J_per_m2": 1.17, "ionisation_energy_eV": 3.16, "electron_affinity_eV": 0.2, "ionisation_energy_hse06_eV": 3.54, "electron_affinity_hse06_eV": -0.2, "gap_at_face_eV": 1.94, "empty_surface_states_below_conduction_bottom_eV": 1.01, "tensile_surface_stress_averaged_over_directions_N_per_m": 1.0, "outer_atoms_move_out_from_slab_middle_A": {"Al": -0.43}}, "ground_state": {"method": "r²SCAN", "program": "dft", "energy_above_hull_meV_per_atom": 0, "magnetic_order": "none"}, "notes_on_the_results": {"notes": ["The lowest of the face's empty states lies only 1.21 eV under the vacuum level, and so may reach well outside the face."]}, "run_times": {"this_property": ["The learned potential PET-OMat, first guess at the structure, which DFT may not use (18 atoms): 11 s on 4 vCPUs (AMD EPYC).", "The learned potential PET-OMat, screening and relaxations of candidate slabs, 3 runs (at most 128 atoms): from 83 s (1 face) to 6.6 min (16 faces) on 16 vCPUs, summing to 10 min.", "r²SCAN relaxation in a fixed cell, 6 runs (cell with vacuum): from 13 s (36 atoms, 6 k-points, 5 steps) to 67 s (144 atoms, 4 k-points, 6 steps) on 16 vCPUs (AMD EPYC), summing to 2.7 min.", "r²SCAN single point, 7 runs (cell with vacuum): from 11 s (36 atoms, 12 k-points) to 57 s (144 atoms, 6 k-points) on 16 vCPUs (AMD EPYC), summing to 2.8 min.", "r²SCAN single point, 5 runs: from 15 s (18 atoms, 48 k-points) to 26 s (18 atoms, 66 k-points) on 4 vCPUs (AMD EPYC), summing to 1.7 min.", "r²SCAN single point with band energies, 3 runs (cell with vacuum): from 41 s (54 atoms, 12 k-points, bands at 29 k-points) to 2.6 min (144 atoms, 6 k-points, bands at 14 k-points) on 16 vCPUs (AMD EPYC), summing to 4.1 min.", "r²SCAN single point with band energies, 2 runs (18 atoms, bands at 1 k-point): 11 s (50 k-points) and 12 s (36 k-points) on 4 vCPUs (AMD EPYC).", "HSE06 single point with band energies (18 atoms, 50 k-points, bands at 2 k-points): 18 s on 16 vCPUs (AMD EPYC).", "HSE06 single point, 3 runs (cell with vacuum): from 32 s (36 atoms, 6 k-points) to 69 s (90 atoms, 2 k-points) on 16 vCPUs (AMD EPYC), summing to 2.3 min.", "Together these used 6.2 vCPU-hours.", "These runs were for 3 cuts of its faces together."]}}